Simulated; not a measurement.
{"step": "SiI* → I* + Si*", "face": "tetragonal MoSi₂(112)", "about": "Part of a network of reactions for the thermal atomic layer deposition of MoSi2 on itself. The slab was cut from the crystal at rev-vdW-DF2's lattice (a = 3.215, c = 7.867 Å), and is 8.3 Å thick, with its lowest 57% of atoms held and Si outermost. In rev-vdW-DF2 it had the lowest surface energy of 19 endings of 9 low-index faces that aren't polar, each in its smallest cell, at chemical potentials midway between those of the film's equilibria with its two neighbouring solids. In rev-vdW-DF2's tests of this slab with Cl, CO and an adatom, a finer k-mesh than the energies' moved an energy of adsorption by up to 0.02 eV (1.8%), a wider cell (where the site was the same) by 0.03 eV (2.3%), and more held layers by 0.09 eV (7.4%), where the percentages are of those energies' mean size. Its outer atoms shift off their symmetric places, in patterns that lie within 0.02 eV a cell of one another. The film is taken to be this form of the crystal, though it may grow in another, or be amorphous.", "method": "Plane-wave PAW DFT in our DFT code. rev-vdW-DF2 made the structures and vibrations, from starts that learned potentials proposed, and r²SCAN+rVV10, optB88-vdW and RPBE are single points on those structures. optB88-vdW is close kin to rev-vdW-DF2, so their agreement shows little, and RPBE has no dispersion, so it binds large fragments too weakly. A star marks what is adsorbed. Each fragment is alone in its cell on a clean face, where a film that grows is crowded and rough. Energies are electronic, with no zero-point energy unless they say so. The slab is Mo24Si60, with its lowest 48 atoms held, in a cell of 1.24 nm² by 25 Å, with a dipole correction. Its k-mesh is 2×2 shifted for structures and 3×3 for energies, which are extrapolated from a Gaussian smearing of 0.2 eV. Each energy had a search for lower electronic states. rev-vdW-DF2's also tested for a magnet, and the other methods have spin only where it found one. Wavenumbers are with the slab held still, so by the reduced mass the stretch of a bond to one of its atoms is too low, by up to about half where that atom is much the lighter. Reactants and products are each at their lowest found, and apart, from runs that aren't among those timed here. Atoms count as bonded within 1.22 times the sum of their covalent radii plus 0.1 Å, and hollows of different stacking aren't told apart.", "search": "The learned potential PET-MAD began 18 scans and 40 guesses with the bonds half made, and refined the lowest, which it also tried at 24 other places. Another learned potential climbed from 32 copies of the lowest tops. DFT tried 3 of the lowest paths, and a lower one may exist. Moves between sites and conformers are taken to be faster than the step. One calculator jumped between all these structures, which is the likely cause of any warning on its trajectory's energy.", "known_errors": ["Against 15 barriers of small molecules on Ru, Rh, Ir and NiAl, derived from measurements (three are those of functionals that match molecular beams, one of them RPBE), the mean absolute error was 0.41 eV (46% of the mean size) in rev-vdW-DF2, 0.50 (55%) in r²SCAN+rVV10, 0.35 (39%) in optB88-vdW and 0.16 (18%) in RPBE. On average rev-vdW-DF2 put the 7 from the gas 0.56 eV (77%) too low, the 5 splittings on the surface 0.29 eV (31%) too low and the 3 recombinations 0.28 eV (22%) too high. In rev-vdW-DF2, 29 differences between them of over 0.2 eV (0.87 on average) were 58% off, and 86% had the right sign. So rev-vdW-DF2 missed our pass mark (0.2 eV and 25%, with differences under 50% off and 85% right in sign). RPBE met it. Trends between faces are barely tested. No measured case had a halogen, a precursor or a large ligand, or was on Mo or a silicide.", "A random 162 steps were searched again on PET-MAD alone, about three times as hard and from another seed. In rev-vdW-DF2 its top was over 0.1 eV lower (about 14% of a typical barrier) in 24, and that much higher in 11. Only 10 of the lower ones were converged saddles that lead to the products, and those were at most 0.5 eV lower.", "As a test of the program alone, VASP made r²SCAN+rVV10 single points on the same structures for 1099 steps of smaller fragments without spin. Its barriers differed from our DFT code's by a mean 0.004 eV (0.6% of their mean size), and by at most 0.03."], "outcome": "The top is a saddle that was converged on DFT's forces, with a negative curvature along its mode. DFT relaxations from its two sides gave the structures before and after it. Those could stop at 0.05 eV/Å, so either may be a shelf and no true minimum.", "top_above_the_reactants_eV": {"rev-vdW-DF2": 0.07, "r²SCAN+rVV10": 0.11, "optB88-vdW": 0.0, "RPBE": 0.11, "range": "0.11 eV, of values near zero (0.11 eV without RPBE)"}, "reaction_energy_eV": {"rev-vdW-DF2": -0.55, "r²SCAN+rVV10": -0.53, "optB88-vdW": -0.57, "RPBE": -0.57, "range": "0.04 eV, 7% of their mean size (0.04 eV without RPBE)", "signs": "agree"}, "rates": {"about": "By transition-state theory, at kT/h over the highest in free energy of the top and the two sides, with no tunnelling, diffusion or count of equivalent paths. Where two fragments meet, a constant is per site, and is to be multiplied by both coverages. The adsorbate's atoms vibrate harmonically on a rigid slab, with imaginary modes and those under 50 cm⁻¹ raised to that, which understates the entropy of what is loosely bound.", "°C": [200, 300, 400], "forward": {"rev-vdW-DF2_zero_point_change_to_the_top_eV": 0.0, "rev-vdW-DF2_prefactor_over_the_top_at_300_°C_per_s": "1.2e+12", "log10_rate_constant_per_s": {"rev-vdW-DF2": [11.3, 11.5, 11.5], "r²SCAN+rVV10": [10.9, 11.1, 11.3], "optB88-vdW": [12.0, 12.0, 12.0], "RPBE": [10.9, 11.1, 11.2], "range": [1.1, 0.9, 0.8], "range_without_RPBE": [1.1, 0.9, 0.7]}}, "backward": {"rev-vdW-DF2_zero_point_change_to_the_top_eV": 0.01, "rev-vdW-DF2_prefactor_over_the_top_at_300_°C_per_s": "9.1e+11", "log10_rate_constant_per_s": {"rev-vdW-DF2": [5.3, 6.4, 7.2], "r²SCAN+rVV10": [5.0, 6.2, 7.1], "optB88-vdW": [5.7, 6.8, 7.5], "RPBE": [4.6, 5.8, 6.7], "range": [1.1, 1.0, 0.8], "range_without_RPBE": [0.7, 0.6, 0.4]}}}, "in_rev-vdW-DF2": {"apart": {"SiI*": "Si to 1 Mo and 4 Si", "I*": "I to 1 Si", "Si*": "Si to 1 Mo and 4 Si"}, "along_the_path": {"before": {"eV_against_the_top_on_the_structures_mesh": -0.07, "parting_Si1–I2_Å": 2.48, "bonded": "Si to 1 Mo and 2 Si"}, "top": {"eV_against_the_top_on_the_structures_mesh": 0.0, "parting_Si1–I2_Å": 2.6, "bonded": "Si to 1 Mo and 2 Si"}, "after": {"eV_against_the_top_on_the_structures_mesh": -0.49, "parting_Si1–I2_Å": 3.6, "bonded": "Si to 1 Mo and 2 Si; I to 1 Si"}}, "at_the_top": {"bonds_to_the_slab_Å": {"Si1–Si(s)": [2.3, 2.34], "Si1–Mo(s)": [2.53]}, "own_bonds_Å": {"Si1–I2": 2.6}, "bader_charge_e": -0.15, "bader_charges_e": {"Si1": 0.2, "I2": -0.36}, "work_function_eV": {"clean": 4.58, "with_it": 4.67}, "d_band_centre_of_the_bonded_atoms_when_clean_eV": -0.28, "largest_move_of_a_slab_atom_Å": 0.54, "wavenumbers_cm-1": "27i 24 89 186 304 373", "structure_Å": "Si1 0.00 0.00 1.12; I2 -1.61 -1.03 2.89; Mo(s) 0.06 -1.08 -1.16; Si(s) -0.91 1.47 -0.39; Si(s) 2.11 0.32 0.18"}}, "doubts": ["Some of these results are doubtful; see the notes after them."], "notes_on_the_results": {"doubts": ["SiI* moves distant atoms of the slab by up to 0.43 Å, so its energy may include a change of the face itself."]}, "run_times": ["a search for a fragment's poses with the learned potential PET-MAD (86 atoms): 214 s on 16 vCPUs (AMD EPYC).", "a search for a step's saddles with the learned potential PET-MAD (86 atoms): 1,480 s on 16 vCPUs (AMD EPYC).", "rev-vdW-DF2 search for a saddle and its ends in our DFT code, with the learned potential PET-MAD choosing the steps (86 atoms): 725 s on 16 vCPUs (AMD EPYC).", "rev-vdW-DF2 relaxation of a slab in our DFT code (84 atoms): 23 s on 16 vCPUs (AMD EPYC).", "rev-vdW-DF2 single point on a slab in our DFT code, with a search for lower electronic states, 3 runs (84 to 86 atoms): 16 to 326 s each on 16 vCPUs (AMD EPYC).", "r²SCAN+rVV10 single point on a slab in our DFT code, with a search for lower electronic states, 2 runs (84 to 86 atoms): 92 to 130 s each on 16 vCPUs (AMD EPYC).", "optB88-vdW single point on a slab in our DFT code, with a search for lower electronic states, 2 runs (84 to 86 atoms): 29 to 53 s each on 16 vCPUs (AMD EPYC).", "RPBE single point on a slab in our DFT code, with a search for lower electronic states, 2 runs (84 to 86 atoms): 41 to 76 s each on 16 vCPUs (AMD EPYC, Intel Xeon).", "searches for saddles and their ends with a learned potential, and not DFT (86 atoms): 7 s on one shared H100.", "rev-vdW-DF2 force constants of an adsorbate by finite differences in our DFT code (86 atoms): 171 s on 16 vCPUs (AMD EPYC)."]}